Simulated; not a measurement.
{"formula": "Ba8Pd3Au2", "space_group": "Cmmm", "property": "orbital make-up of the electronic states", "method": {"name": "r²SCAN, with Löwdin's projections of the states", "program": "our DFT code", "known_error": "In our tests on 61 crystals, our DFT code and VASP agreed within 0.05 eV on a centre and 1 point on a share nine times in ten, but another choice of orbitals often changes a share by 10 to 60% of itself, and typically moves a centre by 0.1 eV, or by 0.3 for an early metal's d and 0.7 for a metal's p."}, "notes": ["Our DFT code projects the states on free atoms' orbitals, made orthogonal by Löwdin's method, and our own script averages over energy, so counts and shares are approximate.", "A shell's centre is the mean energy of the middle 80% of its filled states, over all its element's atoms, and its marks are the means around their 10% and 90% points. Its count includes its share of the bonds, so a formally empty shell has one too.", "Energies are from the Fermi level, and states are counted down to −12 eV, or −17 for Ba 5p. A shell may have gaps between its marks, so its centre is a mean and needn't be a level. Weight in a distant band can pull a mark far out, and the centre too.", "Densities of states are of both spins, and are converged to about 5%, except beside narrow peaks and in dips. Those at the Fermi level are averaged over about 0.1 eV, so beside a steep edge they take in its tail.", "The rest of the states lies in shells that aren't named, such as most elements' outer s, or in no orbital, as between the atoms. Most metals' empty p shells aren't projected on, so their neighbours' counts and shares take in part of that weight.", "The empty d shell of Ba is projected on for the shares, and not for the counts.", "The d shell of Ba is wide enough to take in part of the neighbours' states, so its weight at the Fermi level can be too high.", "These states are calculated without spin–orbit coupling, which would split Au 5d and Ba 5p."], "values": {"filled_shells": {"Ba 5p": {"electrons_per_atom": 6.0, "centre_eV": -14.45, "lower_mark_eV": -14.8, "upper_mark_eV": -14.0}, "Pd 4d": {"electrons_per_atom": 9.7, "centre_eV": -2.77, "lower_mark_eV": -3.0, "upper_mark_eV": -2.5}, "Au 5d": {"electrons_per_atom": 9.8, "centre_eV": -4.77, "lower_mark_eV": -4.8, "upper_mark_eV": -4.7}}, "states_at_the_fermi_level_per_eV_per_atom": 0.62, "mean_states_per_eV_per_atom_in_ranges_from_the_fermi_level": {"−1.5 to 0 eV": 0.41, "−0.3 to 0 eV": 0.46, "0 to 0.3 eV": 0.79, "0 to 1.5 eV": 1.11}, "shares_at_the_fermi_level_percent": {"Ba 5d": 71, "Pd 4d": 3, "Au 5d": 1, "the rest": 25}, "states_at_the_fermi_level_per_eV_per_atom_of_its_element": {"Ba 5d": 0.72, "Pd 4d": 0.09, "Au 5d": 0.039}}, "structure": {"cell": {"a": 11.084, "b": 15.725, "c": 5.535}, "sites": [["Ba", "4i", 0, 0.1222, 0], ["Ba", "4i", 0, 0.3816, 0], ["Ba", "8q", 0.2444, 0.3796, 0.5], ["Pd", "2c", 0.5, 0, 0.5], ["Pd", "4g", 0.2447, 0, 0], ["Au", "4j", 0, 0.2468, 0.5]], "relaxed_in": "r²SCAN", "starting_structure": "a calculated one from the Alexandria database"}, "ground_state": {"method": "r²SCAN", "program": "our DFT code", "energy_above_hull_meV_per_atom": 34, "magnetic_order": "none"}, "notes_on_the_results": {"notes": ["Within 1.5 eV of the Fermi level the density of states, per eV and atom and averaged over about 0.1 eV, is highest (1.43) at +1.30 eV. Unaveraged, it is under 0.002, as in a gap or a very light band, from about −1.58 to −1.18 eV."]}, "run_times": {"this_property": ["Our DFT code, r²SCAN single point with density of states, 2 runs (13 atoms, 112 k-points, 768-point k-mesh for the density of states): 70 to 73 s each on 16 vCPUs.", "Of these, the runs added for the analysis of the shells (methods run: r²SCAN) used 19 vCPU-minutes.", "Of these, the runs added for the analysis of the Fermi level (methods run: r²SCAN) used 19 vCPU-minutes.", "A calculation may also rest on runs that weren't added for it."]}}